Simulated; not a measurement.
{"formula": "SrNi6Si4", "space_group": "P-6m2", "property": "orbital make-up of the electronic states", "method": {"name": "r²SCAN, with Löwdin's projections of the states", "program": "our DFT code", "known_error": "In our tests on 61 crystals, our DFT code and VASP agreed within 0.05 eV on a centre and 1 point on a share nine times in ten, but another choice of orbitals often changes a share by 10 to 60% of itself, and typically moves a centre by 0.1 eV, or by 0.3 for an early metal's d and 0.7 for a metal's p."}, "notes": ["Our DFT code projects the states on free atoms' orbitals, made orthogonal by Löwdin's method, and our own script averages over energy, so counts and shares are approximate.", "A shell's centre is the mean energy of the middle 80% of its filled states, over all its element's atoms, and its marks are the means around their 10% and 90% points. Its count includes its share of the bonds, so a formally empty shell has one too.", "Energies are from the Fermi level, and states are counted down to −12 eV, or −17 for Si 3p. A shell may have gaps between its marks, so its centre is a mean and needn't be a level. Weight in a distant band can pull a mark far out, and the centre too.", "Densities of states are of both spins, and are converged to about 5%, except beside narrow peaks and in dips. Those at the Fermi level are averaged over about 0.1 eV, so beside a steep edge they take in its tail.", "The rest of the states lies in shells that aren't named, such as most elements' outer s, or in no orbital, as between the atoms. Most metals' empty p shells aren't projected on, so their neighbours' counts and shares take in part of that weight.", "The empty d shell of Sr is projected on for the shares, and not for the counts.", "The d shell of Sr is wide enough to take in part of the neighbours' states, so its weight at the Fermi level can be too high."], "structure": {"cell": {"a": 6.618, "c": 3.742}, "sites": [["Sr", "1a", 0, 0, 0], ["Ni", "3j", 0.5347, 0.4653, 0], ["Ni", "3k", 0.2076, 0.7924, 0.5], ["Si", "1c", "1/3", "2/3", 0], ["Si", "3k", 0.7984, 0.2016, 0.5]], "relaxed_in": "r²SCAN", "starting_structure": "a calculated one from the Alexandria database"}, "values": {"filled_shells": {"Ni 3d": {"electrons_per_atom": 8.9, "centre_eV": -2.4, "lower_mark_eV": -4.2, "upper_mark_eV": -1.2}, "Si 3p": {"electrons_per_atom": 3.1, "centre_eV": -4.24, "lower_mark_eV": -7.7, "upper_mark_eV": -1.2}}, "states_at_the_fermi_level_per_eV_per_atom": 0.45, "mean_states_per_eV_per_atom_in_ranges_from_the_fermi_level": {"−1.5 to 0 eV": 0.63, "−0.3 to 0 eV": 0.44, "0 to 0.3 eV": 0.49, "0 to 1.5 eV": 0.38}, "shares_at_the_fermi_level_percent": {"Ni 3d": 57, "Si 3p": 23, "Sr 4d": 9, "the rest": 12}, "states_at_the_fermi_level_per_eV_per_atom_of_its_element": {"Sr 4d": 0.42, "Ni 3d": 0.47, "Si 3p": 0.28}}, "ground_state": {"method": "r²SCAN", "program": "our DFT code", "energy_above_hull_meV_per_atom": 61, "magnetic_order": "none"}, "notes_on_the_results": {"notes": ["Within 1.5 eV of the Fermi level the density of states, per eV and atom and averaged over about 0.1 eV, is highest (1.65) at the lower end of that range. Within 1.5 eV of the Fermi level it is lowest (0.22) at +1.10 eV."]}, "run_times": {"this_property": ["Our DFT code, r²SCAN single point with density of states, 2 runs (11 atoms, 360 k-points, 2,592-point k-mesh for the density of states): 25 to 35 s each on 16 vCPUs (AMD EPYC).", "Of these, the runs added for the analysis of the shells (methods run: r²SCAN) used 6.7 vCPU-minutes.", "Of these, the runs added for the analysis of the Fermi level (methods run: r²SCAN) used 9.3 vCPU-minutes.", "A calculation may also rest on runs that weren't added for it."]}}